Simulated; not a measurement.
{"formula": "LiHoO2", "space_group": "P2_1/c", "property": "dielectric response", "method": {"name": "r²SCAN perturbation theory, at 0 K", "program": "our DFT code", "known_error": "In our tests against measurements, in r²SCAN, electronic permittivities of main-group and closed-shell compounds were typically 4% too high (65 crystals), and static ones under 20 were 4% off (85, mostly measured at room temperature); in oxides with 4f in the core, three electronic ones were within 7% and four static ones under 30 were 1 to 22% off."}, "notes": ["The indices and the reflectance, at normal incidence, hold well below the gap and above the vibrations, and the polarisability is by Clausius and Mossotti's relation. A single permittivity is a mean over directions, and the single index and the reflectance follow from the mean electronic permittivity. The principal indices are listed lowest first, and the birefringence is their spread.", "Tensors have x along a and y in the plane of a and b, and a Born tensor is that of the atom at its site's listed position, with a row for each direction of the field. An element's sites are numbered in the structure's order.", "The listed frequencies are harmonic, at Γ and transverse, with each degenerate set given once. Stability away from Γ wasn't calculated.", "The remaining notes are on the crystal's structure and ground state.", "A real form can lie above another if it is made at high pressure or temperature. DFT can also misrank two forms, as r²SCAN puts rutile above anatase, and hcp Co above bcc.", "Ho is calculated as trivalent, with its 4f electrons held in the core, so their moment and levels are left out. Its PAW file is pslibrary's, regenerated with an added f projector that was set by agreement with VASP.", "The gap in r²SCAN is usually too narrow, but the 4f levels that are left out, above all Pr's and Tb's, can really lie inside a wide gap, and make the real one narrower still."], "caution": "The crystal's structure or ground state is in some doubt; see the notes after the results.", "values": {"static_permittivity": 12.4, "electronic_permittivity": 3.48, "ionic_permittivity": 8.93, "refractive_index": 1.87, "principal_refractive_indices": [1.852, 1.859, 1.883], "birefringence": 0.031, "reflectance_below_the_gap": 0.091, "electronic_polarisability_Å3_per_formula_unit": 5.48, "static_permittivity_tensor": [[14.2, 0, -2.7], [0, 10.6, 0], [-2.7, 0, 12.4]], "electronic_permittivity_tensor": [[3.51, 0, -0.04], [0, 3.43, 0], [-0.04, 0, 3.49]], "born_charges_e": [{"site": "Li", "mean": 1.01, "tensor": [[1.01, -0.02, 0.04], [-0.01, 1.03, 0.07], [0.04, 0.06, 1.0]]}, {"site": "Ho", "mean": 3.62, "tensor": [[3.61, -0.05, 0.07], [0.02, 3.61, 0.17], [0.04, -0.11, 3.65]]}, {"site": "O1", "mean": -2.29, "tensor": [[-2.27, -0.34, -0.08], [-0.35, -2.25, -0.71], [-0.07, -0.64, -2.34]]}, {"site": "O2", "mean": -2.35, "tensor": [[-2.35, -0.4, -0.03], [-0.4, -2.39, -0.72], [-0.01, -0.83, -2.31]]}], "infrared_active_frequencies_cm-1": [94, 122, 174, 206, 221, 246, 283, 300, 303, 343, 361, 391, 393, 424, 436, 452, 458, 506, 558, 576, 638], "permittivity_that_each_adds": [0.09, 0.8, 0.07, 0.6, 0.06, 0.0, 2.52, 1.25, 1.55, 0.02, 0.0, 0.03, 0.08, 0.51, 0.33, 0.22, 0.27, 0.29, 0.16, 0.04, 0.03], "other_optical_frequencies_cm-1": [93, 110, 114, 143, 155, 156, 197, 214, 258, 271, 282, 341, 378, 385, 402, 419, 445, 468, 475, 483, 527, 562, 572, 647], "highest_polar_longitudinal_frequency_cm-1": 708}, "structure": {"cell": {"a": 6.144, "b": 6.086, "c": 6.236, "beta": 119.42}, "sites": [["Li", "4e", 0.2062, 0.157, 0.432], ["Ho", "4e", 0.2676, 0.6311, 0.5231], ["O", "4e", 0.0474, 0.6079, 0.7364], ["O", "4e", 0.4869, 0.1742, 0.1509]], "relaxed_in": "r²SCAN", "starting_structure": "a calculated one from the Materials Project"}, "ground_state": {"method": "r²SCAN", "program": "our DFT code", "energy_above_hull_meV_per_atom": 13, "magnetic_order_without_4f_moments": "none"}, "notes_on_the_results": {"notes": ["Of the 8.93 that the ions add to the mean permittivity, 2.52 comes from the vibration at 283 cm⁻¹ (kinetic energy 81% O and 16% Ho), 1.55 from that at 303 cm⁻¹ (76% O and 16% Ho) and 1.25 from that at 300 cm⁻¹ (76% O and 18% Ho). The lowest vibration that adds 0.1 or more is at 122 cm⁻¹ (65% Ho and 28% Li), and adds 0.80. The polar vibrations' mean frequency, weighted by what each adds and taken over inverse squares, is 248 cm⁻¹. That leaves out those under 122 cm⁻¹, which together add only 0.09.", "The lowest optical vibration's kinetic energy is 85% Ho and 12% O, and the highest one's 90% O.", "The structure's symmetry forbids piezoelectricity.", "The remaining notes are on the crystal's structure and ground state.", "The crystal lies 13 meV per atom above another structure of this formula, one built by analogy with a form of LiDyO₂, in space group Pnma."]}, "run_times": {"this_property": ["Our DFT code, r²SCAN DFPT Γ-point phonons, permittivity and Born charges with their ground state (16 atoms, 48 k-points, 96-point k-mesh for the field's response in a reduced basis, 6×6×6 k-mesh for the sum of the electric susceptibility): 4.0 min on 16 vCPUs (AMD EPYC)."]}}